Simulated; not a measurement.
{"formula": "LiAgF2", "space_group": "C2/m", "property": "relaxed structure and formation energy", "method": {"name": "r²SCAN", "program": "dft", "known_error": "On oxides and halides in our tests, it missed measured formation enthalpies by 0.07 eV per atom and volumes by 1% on average. Its competing phases and elements may have used any of our builds. Put on one zero, their energies agreed within 0.13 meV per atom in nine of ten, but about one magnetic run in fifty ended in another state."}, "notes": ["The hull is built from a list of measured and predicted phases of these elements, in the same method. Most of those were relaxed by a learned potential and then loosely by DFT, which in a few left the potential's cell as it was.", "In our tests the cohesive energies of 22 transition metals missed by 0.4 eV per atom on average, and a compound carries its elements' errors in proportion.", "The formation energy is relative to bcc Li, fcc Ag and F₂ molecules.", "The relaxed crystal is itself among the listed phases, one from the Materials Project.", "r²SCAN puts Cu's and Ag's filled d levels too high, so such a compound's gap is typically 1 to 2 eV too narrow, and can close."], "structure": {"cell": {"a": 5.1, "b": 2.966, "c": 5.986, "beta": 88.4}, "sites": [["Li", "2a", 0, 0, 0], ["Ag", "2d", 0, 0.5, 0.5], ["F", "4i", 0.3283, 0, 0.1804]], "relaxed_in": "r²SCAN", "before_relaxation": {"source": "a calculated one from the Alexandria database", "space_group": "C2/m", "cell": {"a": 5.253, "b": 3.045, "c": 6.327, "beta": 97.89}, "sites": [["Li", "2a", 0, 0, 0], ["Ag", "2d", 0, 0.5, 0.5], ["F", "4i", 0.3623, 0, 0.1723]]}}, "values": {"formation_energy_eV_per_atom": -2.143, "energy_above_hull_meV_per_atom": 22, "cohesive_energy_eV_per_atom": 3.69, "band_gap_eV": 2.2, "gap_is_direct": false, "least_direct_gap_eV": 3.63, "density_g_per_cm3": 5.61, "volume_Å3_per_atom": 11.31, "magnetic_order": "none", "dimensions_of_bonding": 3, "is_polar": false, "nearest_neighbours_Å": {"Li–F": 2.02, "Ag–F": 2.13}, "neighbours": {"Li": "6 F at 2.02 Å [LiF₆ octahedron, angles 86 to 94°]", "Ag": "6 F (2 at 2.13 and 4 at 2.91 Å, the nearest two 180° apart) and 6 Ag (4 at 2.95 and 2 at 2.97 Å)", "F": "3 Li at 2.02 Å and 3 Ag (1 at 2.13 and 2 at 2.91 Å)"}, "shortest_distances_of_other_pairs_Å": {"Li–Li": 2.95, "Li–Ag": 3.34}, "lowest_mixture_of_other_formulas": [{"formula": "AgF", "space_group": "P6_3/mmc", "share_of_atoms": 0.5, "formation_energy_eV_per_atom": -1.159, "structure_is_from": "our own calculations"}, {"formula": "LiF", "space_group": "Fm-3m", "share_of_atoms": 0.5, "formation_energy_eV_per_atom": -3.171, "structure_is_from": "the Materials Project"}], "energy_above_that_mixture_meV_per_atom": 22}, "notes_on_the_results": {"notes": ["DFT reaches this structure both by itself and after a learned potential has taken the relaxation's first steps. No distortion of lower symmetry was looked for, except any that an order of spins or orbitals brings, so the crystal may be unstable against one.", "Through its 6 F, Li shares edges with 6 Li and 6 Ag, and corners with 6 Ag. Through its 6 F, Ag shares edges with 6 Li and 6 Ag, and corners with 6 Li.", "The AgF in the mixture lies 20 meV per atom below a measured form, which is in space group Fm-3m (COD 9008598).", "Another structure of this formula, one from the Materials Project in space group P6_3/mmc, lies 4 meV per atom below the crystal, which counts as a tie, and its volume is about 4% smaller.", "No moments survive from a start with parallel spins.", "The band gap is indirect, from the zone-boundary point k = (0.5, 0.5, 0.5) to Γ. The least direct gap lies at Γ. Here k is in the reciprocal axes of the conventional cell."]}, "run_times": {"relaxation_and_ground_state": ["The learned potential PET-MAD, first guess at the structure, which DFT may not use (4 atoms): 13 s on 4 vCPUs (AMD EPYC).", "r²SCAN single point, 3 runs (4 atoms): from 3 s (200 k-points, spin-polarised) to 10 s (845 k-points) on 4 vCPUs, summing to 17 s.", "r²SCAN relaxation, 4 runs (4 atoms): from 4 s (128 k-points, 8 steps) to 5 s (192 k-points, 2 steps) on 4 vCPUs, summing to 18 s.", "r²SCAN single point with band energies, 2 runs (4 atoms, 192 k-points): 5 s (bands at 32 k-points) and 8 s (bands at 319 k-points) on 4 vCPUs (Intel Xeon).", "Together these used 4.1 vCPU-minutes."]}}